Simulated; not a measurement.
{"formula": "La3RuBr3", "space_group": "I4_132", "property": "optical response and colour of a metal", "method": {"name": "r²SCAN+rVV10", "program": "dft", "known_error": "In our tests on 21 metals, its reflectance near 633 nm missed the measured one by 4 percentage points in the median, but by 19 to 28 in copper, TiN and AuAl₂, and in an earlier test by 38 in VN."}, "notes": ["The spectrum is that of independent particles, without local fields or spin–orbit coupling. The free electrons' damping isn't calculated, but taken as 0.1 eV. The transitions between bands are smeared by 0.1 eV, and their lifetimes, which would smooth peaks and dips, are left out.", "A reflectance is a flat surface's at normal incidence, and the colour is that of its mirror reflection in daylight. They and ε are means over polarisations. The film is free-standing and has that mean ε, and the sunlight is AM1.5G. The sphere is far smaller than the wavelength, and a value for a range is a mean over photon energy. The dip is the lowest clear local minimum from 390 to 750 nm, and its place is only rough.", "r²SCAN+rVV10 misplaces the f levels of La, so the transitions from or to them are unreliable.", "The lowest plasmon is taken as the first energy at which ε₁ rises through zero with an ε₂ under 2, or under 5 if that zero is sharp. The strongest peak of energy loss can lie far higher. Over 8 eV ε₁ often grazes zero, so the plasmon can be many eV wide, and another zero could have counted. Its energy hasn't been tested against measurement.", "The remaining notes are on the crystal's structure and ground state.", "A real form can lie above another if it is made at high pressure or temperature. DFT can also misrank two forms, as r²SCAN puts rutile above anatase, and hcp Co above bcc."], "structure": {"cell": {"a": 12.059}, "sites": [["La", "24g", 0.125, 0.1104, 0.3604], ["Ru", "8a", 0.125, 0.125, 0.125], ["Br", "24h", 0.125, 0.3845, 0.8655]], "relaxed_in": "r²SCAN+rVV10", "starting_structure": "a measured one from the Crystallography Open Database"}, "values": {"unscreened_plasma_energy_of_free_electrons_eV": 1.32, "lowest_plasmon_eV": 10.51, "interband_onset_eV": null, "reflectance_percent": {"450 nm": 27, "550 nm": 33, "633 nm": 29, "650 nm": 29}, "permittivity_at_633_nm": {"ε1": 8.0, "ε2": 5.9}, "dip_in_reflectance": {"wavelength_nm": 440, "reflectance_percent": 26}, "interband_ε2": {"0.5 eV": 12, "0.75 eV": 8.7, "1 eV": 5.2, "1.25 eV": 2.1, "1.5 eV": 4.0, "2 eV": 6.0, "3 eV": 6.0, "5 eV": 5.8}, "colour_CIELAB": {"L*": 64, "a*": -6, "b*": 5, "C*": 8}, "sunlight_absorbed_by_an_opaque_piece_percent": 70, "daylight_through_a_10_nm_film_percent": 46, "absorption_of_a_small_sphere_in_water_um2_per_um3": {"400 to 700 nm": 13, "700 to 1350 nm": 5.6}, "mean_interband_ε2_from_800_to_2500_nm": 5.9}, "ground_state": {"method": "r²SCAN+rVV10", "program": "dft", "energy_above_hull_meV_per_atom": 11, "magnetic_order": "none"}, "notes_on_the_results": {"notes": ["The mean ε₁ first rises through zero at 0.79 eV, but with an ε₂ of 8.3 that is too damped to count as a plasmon. The lowest zero that is sharp, or has little loss, is the plasmon at 10.51 eV.", "Up to 8 eV, the mean ε₂ of the transitions between bands has local peaks of 8.9 at 2.4 eV and 8.7 at 4.1 eV. It is already over 1 at 0.3 eV, the lowest energy that is looked at, so no onset is given. A clear window, in which it stays under 1 just above the plasmon, is looked for only where the plasmon lies under 5 eV.", "Between 0.5 and 5 eV, a small sphere of it in water absorbs with its most prominent peak at 0.91 eV, where its cross-section for each volume is 9.6 μm² per μm³ and ε is 1.4 + 6.4i. By 5 eV that cross-section has risen further, to 55. The sphere's plasmon needs ε₁ near −3.5 and a small ε₂.", "The remaining notes are on the crystal's structure and ground state.", "The crystal lies 11 meV per atom above another structure of this formula, one built by analogy with a form of Pr₃RuBr₃, in space group P2_1/m."]}, "run_times": {"this_property": ["r²SCAN+rVV10 single point with independent-particle optics (28 atoms, 5×5×5 k-mesh, 540 bands, k·p interpolation between the k-points): 2.6 min on 16 vCPUs (AMD EPYC)."]}}